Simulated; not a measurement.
{"formula": "Ba2SmInS5", "space_group": "Cmc2_1", "property": "refractive index and optical absorption", "method": {"name": "r²SCAN+rVV10 by independent particles, moved to HSE06's gap, without excitons, local fields, phonons or spin–orbit coupling", "program": "our DFT code", "known_error": "We have no test with 4f electrons held in the core, and in our tests on 54 other crystals with direct gaps over 1.2 eV, it missed the refractive index measured below the gap by 3% on average."}, "notes": ["The 4f electrons of Sm are held in the core, so every transition from or to them is missing, and the real crystal can absorb light below these onsets.", "Spin–orbit coupling, which is left out, may lower the onsets.", "The onsets share the error of HSE06's gap. In our tests on six semiconductors with 4f electrons in the core, HSE06's gap was narrower than the measured one, mostly an edge of absorption, by 0.35 eV on average and by up to 0.6.", "The remaining notes are on the crystal's structure and ground state.", "Sm is calculated as trivalent, with its 4f electrons held in the core, so their moment and levels are left out. Its PAW file is pslibrary's, regenerated with an added f projector that was set by agreement with VASP.", "Sm's empty 4f level may really lie below the conduction band, and narrow the gap.", "The gap in r²SCAN+rVV10 is usually too narrow, unless a real 4f level lies inside it."], "structure": {"cell": {"a": 4.158, "b": 18.07, "c": 12.89}, "sites": [["Ba", "4a", 0, 0.114, 0], ["Ba", "4a", 0, 0.1329, 0.3706], ["Sm", "4a", 0, 0.2125, 0.6655], ["In", "4a", 0, 0.4528, 0.2414], ["S", "4a", 0, 0.0488, 0.6337], ["S", "4a", 0, 0.2891, 0.0241], ["S", "4a", 0, 0.3172, 0.3121], ["S", "4a", 0, 0.3605, 0.6825], ["S", "4a", 0, 0.4942, 0.9125]], "relaxed_in": "r²SCAN+rVV10", "starting_structure": "a calculated one from the Alexandria database"}, "values": {"refractive_index_at_long_wavelengths": 2.33, "electronic_permittivity": 5.42, "refractive_index_at_589_nm": 2.46, "refractive_index_at_589_nm_by_polarisation": {"along a": 2.49, "along b": 2.43, "along c": 2.46}, "birefringence_at_long_wavelengths": 0.044, "birefringence_at_589_nm": 0.054, "abbe_number": null, "onset_of_direct_absorption_at_1_per_μm_eV": 2.75, "onset_above_band_gap_eV": 0.13, "onset_of_direct_absorption_at_10_per_μm_eV": 3.77, "direct_absorption_at_589_nm_per_μm": 0, "efficiency_of_an_ideal_solar_cell_0.5_μm_thick_by_direct_absorption_percent": 7.9}, "ground_state": {"method": "r²SCAN+rVV10", "program": "our DFT code", "energy_above_hull_meV_per_atom": 7, "magnetic_order_without_4f_moments": "none"}, "notes_on_the_results": {"notes": ["Every transition is moved up by 0.58 eV, which makes the least direct gap 2.62 eV, as in HSE06. That is also its band gap.", "The transition across r²SCAN+rVV10's least direct gap, at Γ, is allowed: its Kane energy 2|p|²/m is 1.13 eV, as a mean over polarisations (0.00 along a, 3.4 along b and 0.00 along c). Another strong transition lies only 0.13 eV higher, and isn't counted.", "Some polarisation reaches 1 per μm at 2.65 eV, and at 2.80 eV all of them do, a spread of 0.16 eV. By axis, it is first reached at 2.80 eV along a, 2.65 eV along b and 2.79 eV along c.", "Up to 10 eV, the mean ε₂, smoothed by 0.1 eV, has a peak of 8.4 at 7.0 eV.", "The mean index rises by 0.1266 from 656 to 486 nm, for an Abbe number of 11.5, which doesn't count, since the crystal absorbs at or near those wavelengths.", "Sunlight (AM1.5G) offers 4.8 mA/cm² above the band gap of 2.62 eV, of which a film 500 nm thick on a mirror, with no reflection at its front, absorbs 3.7. With only the radiative loss of a perfect absorber with that gap, a film's efficiency would be 7.9%."]}, "run_times": {"this_property": ["Our DFT code, HSE06 single point with band energies (18 atoms, 20 k-points, bands at 3 k-points): 2.2 min on 16 vCPUs (AMD EPYC).", "Our DFT code, r²SCAN+rVV10 single point with independent-particle optics (18 atoms, 40 k-points, 20-point k-mesh for the optics, 191 bands, k·p interpolation between the k-points): 4.1 min on 4 vCPUs (Intel Xeon).", "Our DFT code, r²SCAN+rVV10 single point with independent-particle optics (18 atoms, 40 k-points, 1 k-point for the optics, 63 empty bands): 96 s on 4 vCPUs (Intel Xeon).", "Together these used 59 vCPU-minutes."]}}